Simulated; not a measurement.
{"formula": "Tl3WF7", "space_group": "R3m", "property": "band gap", "method": {"name": "HSE06, without phonons or spin–orbit coupling", "program": "dft", "known_error": "In our one test on a magnet of a 4d or 5d metal HSE06's gap was about 2 eV wider than the measured one, and in 44 magnetic insulators of 3d metals it missed by 0.7 eV on average."}, "notes": ["The least direct gap is taken within one spin.", "Spin–orbit coupling, which is left out, may narrow this gap.", "In our tests on 202 insulators with thallium, it took 0.15 eV off the gap in the median, and up to 1.0.", "An atomic sphere holds only a third to three quarters of a 4d or 5d ion's spin.", "Coordinates of k are in the reciprocal axes of the conventional cell.", "The remaining notes are on the crystal's structure and ground state.", "The gap in r²SCAN+U may be too narrow, but a U on Mo or W can also open a gap in a crystal that is really a metal.", "The magnetic orders were compared without spin–orbit coupling, which is strong on W, and can change which is lowest.", "r²SCAN+U can choose the wrong magnetic order, or give one to a crystal that really has none."], "caution": "The crystal's structure or ground state is in some doubt; see the notes after the results.", "structure": {"cell": {"a": 8.044, "c": 10.942}, "sites": [["Tl", "9b", 0.1567, 0.8433, 0], ["W", "3a", 0, 0, 0.6275], ["F", "3a", 0, 0, 0.438], ["F", "9b", 0.112, 0.888, 0.7411], ["F", "9b", 0.1905, 0.8095, 0.2397]], "relaxed_in": "r²SCAN+U (U = 3 eV on W)", "starting_structure": "a calculated one from the Alexandria database"}, "values": {"band_gap_eV": 1.3, "gap_type": "indirect", "valence_top_at": "Γ", "conduction_bottom_at": "zone-boundary point k = (0, 0, 1.5)", "least_direct_gap_eV": 1.5, "least_direct_gap_at": "zone-boundary point k = (0, 0, 1.5)", "band_gap_with_spin_orbit_eV": null, "sizes_of_the_largest_moments_within_atomic_spheres_μB": {"W": 0.96}}, "ground_state": {"method": "r²SCAN+U", "program": "dft", "energy_above_hull_meV_per_atom": 0, "band_gap_eV": 1.47, "band_gap_with_spin_orbit_eV": 1.32, "magnetic_order": "ferromagnetic", "kind_of_order_is_decided_in_this_method": false}, "notes_on_the_results": {"notes": ["Both edges belong to the majority spin.", "HSE06 with spin–orbit coupling isn't set up here for magnets. The change that the coupling makes in r²SCAN+U would leave a gap of 1.15 eV, but what it does to this partly filled shell there needn't hold in HSE06.", "The remaining notes are on the crystal's structure and ground state.", "The magnetic order is undecided, since the lowest states are too close to rank with confidence.", "The gap depends on the order: in r²SCAN+U and on the same k-points, another state, with opposed spins and no net moment, has a gap that is 0.15 eV wider."]}, "run_times": {"this_property": ["HSE06 single point with band energies, 2 runs (11 atoms, 50 k-points, bands at 2 k-points, spin-polarised): 28 s to 2.5 min each on 16 vCPUs.", "PBEsol+U single point, 2 runs (11 atoms, 3×3×3 k-mesh, spin-polarised): 9 to 12 s each on 4 vCPUs (Intel Xeon).", "PBEsol+U search for the lowest filling of the orbitals (11 atoms, 3×3×3 k-mesh, spin-polarised, light settings): 49 s on 4 vCPUs (Intel Xeon).", "Together these used 53 vCPU-minutes."]}}